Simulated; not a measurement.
{"formula": "K3Li2Ba3Al4O2(BO3)6F", "space_group": "P-62c", "property": "Bader charges", "method": {"name": "r²SCAN, with Bader's analysis of the density", "program": "our DFT code", "known_error": "In our tests on over 100 crystals, our DFT code's and VASP's mean charges of an element differed by 0.01 e in the median, and by about 0.3 e at most, in perchlorates, where our DFT code's match a calculation with all the electrons."}, "notes": ["Sites are numbered by element in the order of the structure's list, and are given only where an element's atoms differ by 0.05 e or more.", "A Bader charge is not an oxidation state: in a salt it's usually smaller, and in an alloy it also counts how the atoms share the space.", "Our own script averages the atoms' charges, and gives any maximum of the density on a bond between two like atoms of a non-metal or metalloid to those atoms.", "The remaining notes are on the crystal's structure and ground state.", "The gap in r²SCAN is typically 20 to 30% too narrow, by our tests."], "structure": {"cell": {"a": 8.756, "c": 16.467}, "sites": [["K", "6g", 0.2943, 0, 0], ["Li", "4e", 0, 0, 0.1109], ["Ba", "6h", 0.0115, 0.3155, 0.25], ["Al", "4f", "1/3", "2/3", 0.1036], ["Al", "4f", "1/3", "2/3", 0.6044], ["B", "12i", 0.0058, 0.6566, 0.641], ["O", "4f", "1/3", "2/3", 0.5002], ["O", "12i", 0.0646, 0.8302, 0.6441], ["O", "12i", 0.1169, 0.585, 0.6409], ["O", "12i", 0.1746, 0.7114, 0.1432], ["F", "2a", 0, 0, 0]], "relaxed_in": "r²SCAN", "starting_structure": "a calculated one from the Materials Project"}, "values": {"mean_charges_e": {"K": 0.88, "Li": 0.9, "Ba": 1.66, "Al": 2.58, "B": 2.41, "O": -1.66, "F": -0.89}, "charges_of_unlike_sites_e": {"O1": -1.7, "O2": -1.62, "O3": -1.68, "O4": -1.68}, "mean_basin_volumes_Å3": {"K": 20.8, "Li": 2.9, "Ba": 24.7, "Al": 3.5, "B": 1.7, "O": 18.0, "F": 16.0}}, "ground_state": {"method": "r²SCAN", "program": "our DFT code", "energy_above_hull_meV_per_atom": 4, "magnetic_order": "none"}, "run_times": {"this_property": ["Our DFT code, r²SCAN single point with Bader charges (78 atoms, 75 k-points): 65 s on 16 vCPUs (AMD EPYC)."]}}